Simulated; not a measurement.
{"material": "amorphous Si₅₀P₂₆B₂₄ oxide", "nominal_atomic_percent": {"B": 7.97, "O": 66.78, "P": 8.64, "Si": 16.61}, "how_its_cells_were_made": "The learned potential PET-MAD-S 1.6 cooled 6 melts of about 97 atoms (starting temperature 4300 to 4500 K) at 120 K/ps, with its pressure corrected to DFT's, to 45% of their starting temperature, and then to 300 K in a few ps. VASP, in r²SCAN+rVV10 without spin, then relaxed each glass's atoms and volume at 0 K. Springs kept the hot anions from pairing. So fast a quench leaves more disorder than a real glass has, and the composition may really crystallise or unmix.", "cell": "Number 5 of 6. One cell's values scatter about the glass's.", "atoms_in_the_cell": {"B": 7, "O": 65, "P": 9, "Si": 16}, "structure": {"method": "A learned potential's quench, last relaxed in r²SCAN+rVV10 by our DFT code.", "cubic_cell_side_angstrom": 10.776, "positions_angstrom": {"B": [[3.82, 7.32, 4.33], [4.45, 9.57, 9.67], [1.83, 2.06, 6.85], [0.94, 5.4, 4.48], [10.13, 2.27, 6.87], [9.5, 1.17, 3.32], [3.06, 1.74, 0.46]], "O": [[2.23, 0.07, 4.12], [4.17, 2.4, 0.92], [1.01, 5.75, 5.84], [3.12, 0.93, 10.15], [1.66, 6.04, 3.51], [8.42, 4.86, 4.21], [7.2, 2.63, 1.32], [5.1, 6.2, 0.88], [7.52, 9.02, 0.07], [3.42, 2.48, 3.43], [9.56, 3.29, 6.12], [9.19, 2.57, 3.5], [1.18, 10.65, 8.54], [9.75, 8.6, 1.3], [9.39, 1.14, 7.11], [0.46, 5.32, 1.13], [3.8, 6.19, 9.51], [6.17, 6.8, 9.63], [2.42, 7.03, 1.21], [0.46, 8.8, 3.48], [10.74, 0.92, 2.64], [9.51, 6.76, 3.11], [4.04, 8.8, 10.72], [2.46, 9.54, 1.91], [7.4, 8.22, 8.02], [2.86, 4.5, 1.78], [9.57, 0.54, 4.61], [4.57, 6.83, 3.3], [4.49, 0.85, 5.16], [2.98, 8.37, 4.22], [7.88, 5.7, 8.17], [8.8, 4.85, 1.67], [7.05, 6.24, 2.64], [3.66, 9.85, 8.57], [10.31, 2.8, 0.86], [1.92, 1.88, 1.19], [9.62, 4.52, 9.89], [5.46, 4.68, 5.41], [9.05, 6.94, 10.17], [5.5, 4.32, 9.89], [6.38, 0.18, 1.07], [1.41, 8.84, 10.38], [10.44, 6.06, 7.91], [8.26, 9.65, 6.03], [3.92, 6.76, 5.61], [7.17, 7.49, 5.17], [0.62, 2.39, 7.36], [0.11, 0.35, 0.09], [6.07, 1.33, 3.18], [2.86, 1.55, 7.6], [2.06, 6.64, 7.91], [8.5, 9.0, 3.63], [3.76, 4.94, 7.28], [7.14, 1.17, 5.63], [5.69, 10.13, 9.63], [5.67, 6.47, 7.27], [0.18, 4.36, 4.11], [0.46, 8.13, 6.6], [2.07, 4.32, 9.08], [9.83, 9.25, 9.46], [2.08, 2.21, 5.52], [6.3, 9.77, 4.47], [5.24, 4.25, 2.62], [7.91, 0.57, 9.82], [8.37, 0.61, 2.47]], "P": [[6.86, 6.89, 8.19], [4.79, 5.64, 6.26], [8.44, 5.67, 2.91], [7.54, 8.87, 4.88], [5.18, 5.7, 10.19], [2.85, 5.4, 8.5], [7.1, 1.33, 1.97], [6.96, 10.45, 10.46], [0.73, 6.76, 7.0]], "Si": [[1.99, 9.4, 3.45], [0.43, 10.0, 9.79], [0.36, 1.47, 1.2], [9.8, 8.4, 2.88], [10.04, 4.33, 0.67], [9.03, 8.49, 10.61], [5.99, 0.62, 4.64], [9.55, 3.66, 4.56], [2.71, 0.38, 8.69], [2.59, 8.54, 0.65], [5.46, 5.82, 2.44], [9.29, 5.83, 9.03], [3.94, 3.36, 2.2], [3.07, 1.38, 4.54], [1.82, 5.7, 1.89], [8.61, 0.48, 5.87]]}}, "density": {"method": "The volume that VASP's r²SCAN+rVV10 gave after the learned potential's quench.", "known_error": "It was 4% from the measured density (root mean square) in 45 oxide glasses and dense films.", "g_per_cm3": 2.45}, "thermal_conductivity": {"method": "Calculated by the harmonic theory of Allen and Feldman, in r²SCAN+rVV10 without spin, by our plane-wave PAW DFT code. That relaxed the cell's atoms again at its volume, to 0.003 eV/Å, and found its force constants by perturbation theory, at 500 eV and Γ. They were interpolated to 4×4×4 wavevectors, with the long-ranged forces of the Born charges. A mode's diffusivity sums its couplings to the others by the heat flux, and we gave that sum's delta function a Gaussian's standard deviation of 1.7 meV, which is four spacings of the lower half of the modes. The modes have Bose–Einstein statistics, and the structure is frozen at every temperature. Anharmonicity, the long free paths of sound waves, any electrons' heat and a film's interfaces are left out.", "known_error": "It usually reads low, and it failed its check on films. For about 55 bulk oxide glasses at room temperature, it gave a median 0.8 of the measured value, and 0.65 to 1.1 for eight in ten. About a quarter of those were measured as diffusivities, which we multiplied by our own heat capacities. For 19 oxide and nitride films the median was 0.8 too, but that range was 0.5 to 1.6, and it predicted the changes between one laboratory's films no better than assuming none. In–Zn and In–Ga–Zn oxides read 0.45 to 0.75, and no oxide of Hf or Zr could be checked. Other temperatures are nearly unchecked, and the cold values can be much lower still, as Si₃N₄'s was at 100 K.", "at_300_k_w_per_m_k": 0.739, "along_x_y_and_z_at_300_k_w_per_m_k": [0.851, 0.723, 0.644], "by_temperature_w_per_m_k": {"100 K": 0.358, "150 K": 0.5, "200 K": 0.603, "250 K": 0.68, "300 K": 0.739, "400 K": 0.824, "500 K": 0.881, "600 K": 0.919}}, "dielectric_response": {"method": "Perturbation theory in r²SCAN+rVV10 by our DFT code, on a shifted 2×2×2 mesh, with the ions' part from the harmonic modes at Γ. One soft mode can dominate that part in a cell.", "known_error": "These weren't themselves checked against measurements. In 356 oxide cells both constants were a median 2% above those of a method in VASP, whose static constant erred by about 25% against measured oxides. That one was 1.6 to 1.8 times too high for five of nine films with much La or Zr, and only 0.4 to 0.6 of the four highest measured constants, those of Nb₂O₅, SrTa₂O₆, LaLuO₃ and a bismuth borate.", "electronic_dielectric_constant": 2.32, "static_dielectric_constant": 4.4, "mean_born_charges_e": {"B": 2.37, "O": -1.56, "P": 3.46, "Si": 3.36}}, "run_times": ["r²SCAN+rVV10 relaxation, perturbation theory with a field and Allen–Feldman sums in our DFT code (97 atoms): 359 s on 16 vCPUs (AMD EPYC)."]}